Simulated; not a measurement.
{"formula": "Y2WO6", "space_group": "P2/c", "property": "effective masses", "method": {"name": "r²SCAN without spin–orbit coupling or phonons, as the bare bands' conductivity masses, averaged over each edge's carriers at 300 K", "program": "The DFT code and BoltzTraP2 26.3.1"}, "notes": ["A carrier's mass is the harmonic mean over directions.", "The distance to the next band is the least at one k-point, among the states within 0.1 eV of the edge.", "Spin–orbit coupling on its heavy atoms can change the masses markedly.", "Coordinates of k are in the reciprocal axes of the conventional cell.", "The remaining notes are on the crystal's structure and ground state.", "In a wide-gap oxide of Ti, V, Nb, Ta, Mo or W, the gap in r²SCAN is typically 0 to 15% below the measured edge of absorption, by our tests."], "caution": "Some of these results are doubtful; see the notes after them.", "values": {"electron_mass_mₑ": 5.7, "electron_masses_by_direction_mₑ": {"at 9° from a": 3.7, "at 9° from the normal to the ab plane": 7.4, "along b": 7.9}, "electron_density_of_states_mass_mₑ": 12, "effective_density_of_conduction_states_at_300_K_per_cm3": 1e+21, "conduction_bottom_at": "near k = (0, 0.13, 0)", "distance_to_the_next_conduction_band_eV": 0.0, "hole_mass_mₑ": 5.7, "hole_masses_by_direction_mₑ": {"at 14° from c": 4.8, "along b": 5.8, "at 14° from the normal to the bc plane": 6.7}, "hole_density_of_states_mass_mₑ": 7.0, "effective_density_of_valence_states_at_300_K_per_cm3": 4.7e+20, "valence_top_at": "zone-boundary point k = (0.5, 0, 0)", "distance_to_the_next_valence_band_eV": 0.0}, "structure": {"cell": {"a": 7.621, "b": 5.339, "c": 11.363, "beta": 104.46}, "sites": [["Y", "2e", 0, 0.182, 0.25], ["Y", "2f", 0.5, 0.2374, 0.25], ["Y", "4g", 0.2984, 0.3113, 0.9222], ["W", "4g", 0.221, 0.2469, 0.613], ["O", "4g", 0.0095, 0.1419, 0.8883], ["O", "4g", 0.1346, 0.348, 0.4525], ["O", "4g", 0.2103, 0.4872, 0.2281], ["O", "4g", 0.2848, 0.037, 0.7711], ["O", "4g", 0.3516, 0.0208, 0.0702], ["O", "4g", 0.4369, 0.4627, 0.6036]], "relaxed_in": "r²SCAN", "starting_structure": "a calculated one from the Materials Project"}, "ground_state": {"method": "r²SCAN", "program": "dft", "energy_above_hull_meV_per_atom": 0, "magnetic_order": "none"}, "notes_on_the_results": {"notes": ["HSE06 puts the conduction bottom at zone-boundary point k = (0.5, 0, −0.5), so the electrons' masses may differ from these."], "on_the_method": {"known_error": "We have no test on bands as narrow as its electrons' and holes', whose masses depend strongly on the functional, and whose real carriers often hop as small polarons."}}, "run_times": {"this_property": ["r²SCAN single point with band energies, 5 runs (36 atoms, 18 k-points): from 13 s (bands at 39 k-points) to 76 s (bands at 320 k-points) on 16 vCPUs (AMD EPYC), summing to 4.4 min.", "r²SCAN single point with band energies (36 atoms, 18 k-points, bands at 1 k-point): 14 s on 4 vCPUs (AMD EPYC).", "BoltzTraP2, band interpolation and Boltzmann transport (36 atoms, 19 bands, 539 irreducible k-points): 8 s on 4 vCPUs (AMD EPYC).", "Together these used 72 vCPU-minutes."]}}